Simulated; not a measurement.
{"formula": "Ba3SiS5", "space_group": "Pnma", "property": "electronic permittivity and Born charges", "method": {"name": "HSE06 perturbation theory, with the ions held, on the structure from r²SCAN+rVV10", "program": "dft", "known_error": "In our tests of HSE06 on 19 crystals without moments, the electronic permittivity was typically 2% from the measured one, and at worst 35% too low."}, "notes": ["Those differ slightly, which adds to the error of any difference between the runs, and can by itself fail a check.", "The indices and the reflectance, at normal incidence, hold well below the gap and above the vibrations, and the polarisability is by Clausius and Mossotti's relation. A single permittivity is a mean over directions, and the single index and the reflectance follow from the mean electronic permittivity. The principal indices are listed lowest first, and the birefringence is their spread.", "Tensors have x along a and y in the plane of a and b, and a Born tensor is that of the atom at its site's listed position, with a row for each direction of the field. An element's sites are numbered in the structure's order.", "The structure's stability wasn't tested in HSE06.", "The remaining notes are on the crystal's structure and ground state.", "The gap in r²SCAN+rVV10 is typically 20 to 30% too narrow, by our tests."], "caution": "Some of these results are doubtful; see the notes after them.", "structure": {"cell": {"a": 11.941, "b": 9.478, "c": 8.545}, "sites": [["Ba", "4c", 0.0225, 0.25, 0.1128], ["Ba", "8d", 0.1815, 0.0193, 0.5763], ["Si", "4c", 0.4024, 0.25, 0.8062], ["S", "4c", 0.2266, 0.25, 0.8497], ["S", "4c", 0.2664, 0.25, 0.3178], ["S", "4c", 0.4946, 0.25, 0.0161], ["S", "8d", 0.0554, 0.5644, 0.1851]], "relaxed_in": "r²SCAN+rVV10", "starting_structure": "a measured one from the Crystallography Open Database"}, "values": {"electronic_permittivity": 4.66, "refractive_index": 2.16, "principal_refractive_indices": [2.147, 2.155, 2.171], "birefringence": 0.023, "reflectance_below_the_gap": 0.134, "electronic_polarisability_Å3_per_formula_unit": 31.7, "electronic_permittivity_tensor": [[4.64, 0, 0], [0, 4.71, 0], [0, 0, 4.61]], "born_charges_e": [{"site": "Ba1", "mean": 2.84, "tensor": [[2.88, 0, -0.02], [0, 2.7, 0], [0.17, 0, 2.95]]}, {"site": "Ba2", "mean": 2.62, "tensor": [[2.45, 0.15, 0.26], [0.08, 2.92, 0.01], [0.19, 0.02, 2.5]]}, {"site": "Si", "mean": 2.72, "tensor": [[2.71, 0, 0.12], [0, 2.93, 0], [0.13, 0, 2.51]]}, {"site": "S1", "mean": -2.05, "tensor": [[-2.57, 0, 0.13], [0, -1.77, 0], [0.14, 0, -1.81]]}, {"site": "S2", "mean": -2.59, "tensor": [[-2.61, 0, 0.04], [0, -2.63, 0], [0.22, 0, -2.54]]}, {"site": "S3", "mean": -1.99, "tensor": [[-1.84, 0, -0.36], [0, -1.82, 0], [-0.4, 0, -2.31]]}, {"site": "S4", "mean": -2.09, "tensor": [[-1.74, -0.21, -0.07], [-0.24, -2.62, -0.47], [-0.07, -0.44, -1.9]]}]}, "ground_state": {"method": "r²SCAN+rVV10", "program": "dft", "energy_above_hull_meV_per_atom": 0, "magnetic_order": "none"}, "notes_on_the_results": {"notes": ["The field's k-mesh was a little too coarse. So HSE06's response is corrected by two thirds of the change that r²SCAN shows from that mesh to a converged one, since HSE06's electronic permittivity changed by about that share in our tests. Uncorrected, the mean electronic permittivity is 4.56."]}, "run_times": {"this_property": ["HSE06 single point (36 atoms, 4 k-points): 36 s on 16 vCPUs (AMD EPYC).", "HSE06 DFPT permittivity and Born charges with their ground state (36 atoms, 4 k-points): 20 min on 32 vCPUs (AMD EPYC).", "r²SCAN DFPT permittivity and Born charges with their ground state (36 atoms, 4 k-points): 2.4 min on 16 vCPUs (AMD EPYC).", "r²SCAN DFPT permittivity and Born charges with their ground state (36 atoms, 12 k-points, further k-points of its own for the field's response): 47 s on 16 vCPUs (AMD EPYC).", "Together these used 12 vCPU-hours."]}}